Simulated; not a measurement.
{"formula": "Y5BiP4", "space_group": "R-3m", "property": "Bader charges", "method": {"name": "r²SCAN, with Bader's analysis of the density", "program": "our DFT code", "known_error": "In our tests on over 100 crystals, our DFT code's and VASP's mean charges of an element differed by 0.01 e in the median, and by about 0.3 e at most, in perchlorates, where our DFT code's match a calculation with all the electrons."}, "notes": ["Sites are numbered by element in the order of the structure's list, and are given only where an element's atoms differ by 0.05 e or more.", "A Bader charge is not an oxidation state: in a salt it's usually smaller, and in an alloy it also counts how the atoms share the space.", "Our own script averages the atoms' charges, and gives any maximum of the density on a bond between two like atoms of a non-metal or metalloid to those atoms.", "Electrons between the atoms, as in an electride, count as an atom's unless the density has a maximum there.", "The values leave out spin–orbit coupling."], "structure": {"cell": {"a": 4.063, "c": 51.217}, "sites": [["Y", "3a", 0, 0, 0], ["Y", "6c", 0, 0, 0.2078], ["Y", "6c", 0, 0, 0.3962], ["Bi", "3b", 0, 0, 0.5], ["P", "6c", 0, 0, 0.0957], ["P", "6c", 0, 0, 0.3015]], "relaxed_in": "r²SCAN", "starting_structure": "a calculated one, made by putting other elements into a structure from the Materials Project or the Crystallography Open Database and relaxing it with the learned potential PET-OMat"}, "values": {"mean_charges_e": {"Y": 1.82, "Bi": -1.47, "P": -1.9}, "charges_of_unlike_sites_e": {"Y1": 1.86, "Y2": 1.76, "Y3": 1.85}, "mean_basin_volumes_Å3": {"Y": 15.5, "Bi": 40.8, "P": 31.4}}, "ground_state": {"method": "r²SCAN", "program": "our DFT code", "energy_above_hull_meV_per_atom": 20, "magnetic_order": "none"}, "run_times": {"this_property": ["Our DFT code, r²SCAN single point with Bader charges (10 atoms, 400 k-points): 17 s on 4 vCPUs (AMD EPYC)."]}}